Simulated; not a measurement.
{"formula": "TlY(SeO4)2", "space_group": "C2/m", "property": "spin–orbit splittings at the band edges", "method": {"name": "r²SCAN with spin–orbit coupling", "program": "dft", "known_error": "In our tests on 11 semiconductors with no atom heavier than tellurium, r²SCAN's split-off energies were typically 5% under the measured ones (in Carrier and Wei, arXiv:cond-mat/0403409), while its gaps are usually too narrow, and its spin splittings have had only one test against measurement (Sakano et al., arXiv:1205.3005)."}, "notes": ["The bands, and so the gap, were made self-consistent with spin–orbit coupling, with no atom moved.", "The crystal has an inversion, which with time reversal keeps every level twofold, so no band's spins are split.", "Coordinates of k are in the reciprocal axes of the conventional cell.", "The remaining notes are on the crystal's structure and ground state.", "The gap in r²SCAN is typically 20 to 30% too narrow, by our tests."], "structure": {"cell": {"a": 9.006, "b": 5.752, "c": 8.436, "beta": 93.39}, "sites": [["Tl", "2a", 0, 0, 0], ["Y", "2c", 0, 0, 0.5], ["Se", "4i", 0.3702, 0, 0.7185], ["O", "4i", 0.2402, 0, 0.5728], ["O", "4i", 0.3078, 0, 0.894], ["O", "8j", 0.0254, 0.2676, 0.307]], "relaxed_in": "r²SCAN", "starting_structure": "a calculated one from the Alexandria database"}, "values": {"r²SCAN_gap_without_the_coupling_eV": 4.56, "r²SCAN_gap_with_the_coupling_eV": 4.52, "valence_top_at": "zone-boundary point k = (0.5, 0.5, −0.5)", "conduction_bottom_at": "zone-boundary point k = (1, 0, −0.5)", "valence_spin_splitting_meV": 0, "valence_spin_splitting_coefficient_α_eV_Å": 0, "conduction_spin_splitting_meV": 0, "conduction_spin_splitting_coefficient_α_eV_Å": 0}, "ground_state": {"method": "r²SCAN", "program": "dft", "energy_above_hull_meV_per_atom": 0, "magnetic_order": "none"}, "notes_on_the_results": {"notes": ["Without the coupling, neither edge is a threefold level that lies clear of the other bands, so no split-off energy is given."]}, "run_times": {"this_property": ["r²SCAN+SOC single point with band energies (12 atoms, 48 k-points, with a search for the band edges over many further k-points): 12 s on 16 vCPUs (Intel Xeon)."]}}